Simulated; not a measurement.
{"material": "amorphous Si₀.₈Ga₀.₂O₁.₉ on GaN", "family": "amorphous insulators on GaN and silicon carbide", "design": {"channel": "GaN", "host": "Si", "guest": "Ga", "share": 0.2, "nitrogen": 0}, "what": "one periodic stack of amorphous Si₀.₈Ga₀.₂O₁.₉ and GaN(0001), with two interfaces", "formula": "Ga128H18N120O85Si32", "method": "Quenched from the melt with the learned potential PET-MAD, and partly relaxed in r²SCAN with the channel's inner planes held. The barriers use this stack's line-up, HSE06 edges for the channel, and dielectric-dependent PBE0 edges for the vibrating glass. The channel is two mirrored halves, whose backs are capped with hydrogen and face each other across a gap.", "check_against_measurements": {"summary": "Barriers for holes were compared with 18 photoemission values from three groups, mostly of simple oxides on GaN. A change of insulator within one group's values was 0.63 eV off, against 1.03 eV for predicting no change, but among the metal oxides alone it was hardly better than predicting no change. Barriers for electrons failed the same check (1.6 eV off, no better than no change), and oxynitrides, the interface's own dipole and the other properties are unchecked.", "properties": {"barrier for holes": {"bar": "missed, with an error in a change of 0.63 eV, where 0.5 was allowed and predicting no change gives 1.03", "least_change_taken_as_resolved": "0.65 eV"}}, "failed": {"barrier for electrons": "an error in a change of 1.63 eV, against a bar of 0.50 and 1.60 for predicting no change"}}, "known_limit": "Against 12 measured cases on GaN and SiC, ten of this method's conduction edges were within about 0.8 eV, as often high as low. MgO's was about 3 eV too low, and that of an oxide of Al and Ti 1.5 eV too high. So a change in the barrier for electrons between insulators was no better than predicting none.", "caveats": ["By our own rule, a cell is partly crystallised if its cations' strongest Bragg peak is over half a perfect crystal's. Glassy ones have 0.15 to 0.4 of it, and some lie between.", "The hybrid's gaps of these glasses can miss those of real films by about 2 eV either way. Silica's is 9.9 eV against a measured 8.9 (Afanas'ev and Stesmans, 2000), and MgO's barriers on GaN are 2.3 eV for holes and 0.1 for electrons, against a measured 1.2 and 2.8 (Supardan and colleagues, 2019)."], "against_photoemission": "This very pair wasn't compared. In the check's SiO₂ on GaN, the barrier for holes is within 0.1 eV of the median of 2 series of measurements (whose values span 1.2 eV). This design may miss by another amount.", "quench_ps": 13.8, "partly_crystallised": false, "strongest_bragg_peak_of_the_cations": 0.205, "barriers_ev": {"electrons": 1.901, "holes": 3.167}, "r2scan_gap_at_one_k_point_ev": 1.909, "largest_force_left_ev_angstrom": 0.03, "structure_from_learned_potential": {"lattice_angstrom": [[9.567, 5.524, 0.0], [-9.567, 5.524, 0.0], [0.0, 0.0, 46.98]], "sites_fractional": [["Ga", 0.0032, 0.5069, 0.6], ["Ga", 0.1683, 0.8422, 0.597], ["Ga", 0.0002, 0.9997, 0.5959], ["Ga", 0.1759, 0.3424, 0.602], ["Ga", 0.3409, 0.6788, 0.5991], ["Ga", 0.3367, 0.1693, 0.5972], ["Ga", 0.5058, 0.5046, 0.6002], ["Ga", 0.6701, 0.8424, 0.5966], ["Ga", 0.5051, 0.0063, 0.5935], ["Ga", 0.6676, 0.3344, 0.5952], ["Ga", 0.836, 0.6752, 0.5953], ["Ga", 0.8505, 0.1737, 0.5968], ["N", 0.1696, 0.6734, 0.5855], ["N", 0.3371, 0.0037, 0.5825], ["N", 0.1691, 0.1714, 0.5856], ["N", 0.3412, 0.5103, 0.5855], ["N", 0.5031, 0.8395, 0.5819], ["N", 0.5019, 0.3379, 0.583], ["N", 0.6684, 0.6739, 0.5838], ["N", 0.8371, 0.0037, 0.5821], ["N", 0.6784, 0.1719, 0.5835], ["N", 0.835, 0.5041, 0.5844], ["N", 0.0008, 0.8365, 0.5813], ["N", 0.0128, 0.3476, 0.5843], ["Ga", 0.1672, 0.6673, 0.5432], ["Ga", 0.333, 0.0002, 0.5415], ["Ga", 0.167, 0.1683, 0.5431], ["Ga", 0.3345, 0.5014, 0.5436], ["Ga", 0.4998, 0.8329, 0.5413], ["Ga", 0.4998, 0.3346, 0.5421], ["Ga", 0.666, 0.6671, 0.5424], ["Ga", 0.8334, 0.0001, 0.5415], ["Ga", 0.6692, 0.1675, 0.5417], ["Ga", 0.8346, 0.5007, 0.5423], ["Ga", 0.0, 0.8339, 0.541], ["Ga", 0.0033, 0.3364, 0.5429], ["N", 0.0, 0.5, 0.5283], ["N", 0.1667, 0.8333, 0.5283], ["N", 0.0, 0.0, 0.5283], ["N", 0.1667, 0.3333, 0.5283], ["N", 0.3333, 0.6667, 0.5283], ["N", 0.3333, 0.1667, 0.5283], ["N", 0.5, 0.5, 0.5283], ["N", 0.6667, 0.8333, 0.5283], ["N", 0.5, 0.0, 0.5283], ["N", 0.6667, 0.3333, 0.5283], ["N", 0.8333, 0.6667, 0.5283], ["N", 0.8333, 0.1667, 0.5283], ["Ga", 0.0, 0.5, 0.4867], ["Ga", 0.1667, 0.8333, 0.4867], ["Ga", 0.0, 0.0, 0.4867], ["Ga", 0.1667, 0.3333, 0.4867], ["Ga", 0.3333, 0.6667, 0.4867], ["Ga", 0.3333, 0.1667, 0.4867], ["Ga", 0.5, 0.5, 0.4867], ["Ga", 0.6667, 0.8333, 0.4867], ["Ga", 0.5, 0.0, 0.4867], ["Ga", 0.6667, 0.3333, 0.4867], ["Ga", 0.8333, 0.6667, 0.4867], ["Ga", 0.8333, 0.1667, 0.4867], ["N", 0.1667, 0.6667, 0.473], ["N", 0.3333, 1.0, 0.473], ["N", 0.1667, 0.1667, 0.473], ["N", 0.3333, 0.5, 0.473], ["N", 0.5, 0.8333, 0.473], ["N", 0.5, 0.3333, 0.473], ["N", 0.6667, 0.6667, 0.473], ["N", 0.8333, 1.0, 0.473], ["N", 0.6667, 0.1667, 0.473], ["N", 0.8333, 0.5, 0.473], ["N", 0.0, 0.8333, 0.473], ["N", 1.0, 0.3333, 0.473], ["Ga", 0.1667, 0.6667, 0.4314], ["Ga", 0.3333, 1.0, 0.4314], ["Ga", 0.1667, 0.1667, 0.4314], ["Ga", 0.3333, 0.5, 0.4314], ["Ga", 0.5, 0.8333, 0.4314], ["Ga", 0.5, 0.3333, 0.4314], ["Ga", 0.6667, 0.6667, 0.4314], ["Ga", 0.8333, 1.0, 0.4314], ["Ga", 0.6667, 0.1667, 0.4314], ["Ga", 0.8333, 0.5, 0.4314], ["Ga", 0.0, 0.8333, 0.4314], ["Ga", 1.0, 0.3333, 0.4314], ["N", 0.0, 0.5, 0.4177], ["N", 0.1667, 0.8333, 0.4177], ["N", 0.0, 0.0, 0.4177], ["N", 0.1667, 0.3333, 0.4177], ["N", 0.3333, 0.6667, 0.4177], ["N", 0.3333, 0.1667, 0.4177], ["N", 0.5, 0.5, 0.4177], ["N", 0.6667, 0.8333, 0.4177], ["N", 0.5, 0.0, 0.4177], ["N", 0.6667, 0.3333, 0.4177], ["N", 0.8333, 0.6667, 0.4177], ["N", 0.8333, 0.1667, 0.4177], ["Ga", 0.0, 0.5, 0.3761], ["Ga", 0.1667, 0.8333, 0.3761], ["Ga", 0.0, 0.0, 0.3761], ["Ga", 0.1667, 0.3333, 0.3761], ["Ga", 0.3333, 0.6667, 0.3761], ["Ga", 0.3333, 0.1667, 0.3761], ["Ga", 0.5, 0.5, 0.3761], ["Ga", 0.6667, 0.8333, 0.3761], ["Ga", 0.5, 0.0, 0.3761], ["Ga", 0.6667, 0.3333, 0.3761], ["Ga", 0.8333, 0.6667, 0.3761], ["Ga", 0.8333, 0.1667, 0.3761], ["N", 0.1667, 0.6667, 0.3625], ["N", 0.3333, 1.0, 0.3625], ["N", 0.1667, 0.1667, 0.3625], ["N", 0.3333, 0.5, 0.3625], ["N", 0.5, 0.8333, 0.3625], ["N", 0.5, 0.3333, 0.3625], ["N", 0.6667, 0.6667, 0.3625], ["N", 0.8333, 1.0, 0.3625], ["N", 0.6667, 0.1667, 0.3625], ["N", 0.8333, 0.5, 0.3625], ["N", 0.0, 0.8333, 0.3625], ["N", 1.0, 0.3333, 0.3625], ["H", 0.3333, 1.0, 0.3408], ["H", 0.1667, 0.1667, 0.3408], ["H", 0.3333, 0.5, 0.3408], ["H", 0.5, 0.8333, 0.3408], ["H", 0.6667, 0.6667, 0.3408], ["H", 0.6667, 0.1667, 0.3408], ["H", 0.8333, 0.5, 0.3408], ["H", 0.0, 0.8333, 0.3408], ["H", 1.0, 0.3333, 0.3408], ["Ga", 0.0178, 0.5084, 0.9971], ["Ga", 0.1534, 0.8188, 0.9986], ["Ga", 0.9927, 0.9926, 0.0037], ["Ga", 0.1816, 0.3255, 0.9992], ["Ga", 0.3263, 0.6593, 0.999], ["Ga", 0.3254, 0.1725, 0.0007], ["Ga", 0.4807, 0.4677, 0.9985], ["Ga", 0.6579, 0.8137, 0.9987], ["Ga", 0.4925, 0.986, 0.0], ["Ga", 0.6632, 0.3172, 0.002], ["Ga", 0.8281, 0.6546, 0.0056], ["Ga", 0.8284, 0.1526, 0.9983], ["N", 0.1693, 0.6682, 0.0149], ["N", 0.3224, 0.9955, 0.0103], ["N", 0.1553, 0.155, 0.017], ["N", 0.3343, 0.5005, 0.0141], ["N", 0.4974, 0.8201, 0.014], ["N", 0.5028, 0.3222, 0.0159], ["N", 0.6566, 0.6458, 0.0131], ["N", 0.8212, 0.9843, 0.0138], ["N", 0.6625, 0.1508, 0.014], ["N", 0.8378, 0.4896, 0.0117], ["N", 0.9933, 0.8234, 0.0145], ["N", 0.0037, 0.329, 0.0089], ["Ga", 0.1676, 0.6669, 0.0557], ["Ga", 0.3317, 0.0001, 0.0539], ["Ga", 0.1662, 0.1665, 0.0568], ["Ga", 0.3339, 0.5008, 0.055], ["Ga", 0.4997, 0.8309, 0.055], ["Ga", 0.5002, 0.333, 0.0561], ["Ga", 0.6635, 0.6641, 0.0552], ["Ga", 0.8308, 0.9979, 0.0551], ["Ga", 0.6659, 0.1635, 0.0552], ["Ga", 0.8343, 0.4973, 0.0553], ["Ga", 0.0009, 0.8334, 0.0562], ["Ga", 0.0011, 0.3326, 0.0534], ["N", 0.0, 0.5, 0.0689], ["N", 0.1667, 0.8333, 0.0689], ["N", 0.0, 0.0, 0.0689], ["N", 0.1667, 0.3333, 0.0689], ["N", 0.3333, 0.6667, 0.0689], ["N", 0.3333, 0.1667, 0.0689], ["N", 0.5, 0.5, 0.0689], ["N", 0.6667, 0.8333, 0.0689], ["N", 0.5, 0.0, 0.0689], ["N", 0.6667, 0.3333, 0.0689], ["N", 0.8333, 0.6667, 0.0689], ["N", 0.8333, 0.1667, 0.0689], ["Ga", 0.0, 0.5, 0.1106], ["Ga", 0.1667, 0.8333, 0.1106], ["Ga", 0.0, 0.0, 0.1106], ["Ga", 0.1667, 0.3333, 0.1106], ["Ga", 0.3333, 0.6667, 0.1106], ["Ga", 0.3333, 0.1667, 0.1106], ["Ga", 0.5, 0.5, 0.1106], ["Ga", 0.6667, 0.8333, 0.1106], ["Ga", 0.5, 0.0, 0.1106], ["Ga", 0.6667, 0.3333, 0.1106], ["Ga", 0.8333, 0.6667, 0.1106], ["Ga", 0.8333, 0.1667, 0.1106], ["N", 0.1667, 0.6667, 0.1242], ["N", 0.3333, 1.0, 0.1242], ["N", 0.1667, 0.1667, 0.1242], ["N", 0.3333, 0.5, 0.1242], ["N", 0.5, 0.8333, 0.1242], ["N", 0.5, 0.3333, 0.1242], ["N", 0.6667, 0.6667, 0.1242], ["N", 0.8333, 1.0, 0.1242], ["N", 0.6667, 0.1667, 0.1242], ["N", 0.8333, 0.5, 0.1242], ["N", 0.0, 0.8333, 0.1242], ["N", 1.0, 0.3333, 0.1242], ["Ga", 0.1667, 0.6667, 0.1658], ["Ga", 0.3333, 1.0, 0.1658], ["Ga", 0.1667, 0.1667, 0.1658], ["Ga", 0.3333, 0.5, 0.1658], ["Ga", 0.5, 0.8333, 0.1658], ["Ga", 0.5, 0.3333, 0.1658], ["Ga", 0.6667, 0.6667, 0.1658], ["Ga", 0.8333, 1.0, 0.1658], ["Ga", 0.6667, 0.1667, 0.1658], ["Ga", 0.8333, 0.5, 0.1658], ["Ga", 0.0, 0.8333, 0.1658], ["Ga", 1.0, 0.3333, 0.1658], ["N", 0.0, 0.5, 0.1795], ["N", 0.1667, 0.8333, 0.1795], ["N", 0.0, 0.0, 0.1795], ["N", 0.1667, 0.3333, 0.1795], ["N", 0.3333, 0.6667, 0.1795], ["N", 0.3333, 0.1667, 0.1795], ["N", 0.5, 0.5, 0.1795], ["N", 0.6667, 0.8333, 0.1795], ["N", 0.5, 0.0, 0.1795], ["N", 0.6667, 0.3333, 0.1795], ["N", 0.8333, 0.6667, 0.1795], ["N", 0.8333, 0.1667, 0.1795], ["Ga", 0.0, 0.5, 0.2211], ["Ga", 0.1667, 0.8333, 0.2211], ["Ga", 0.0, 0.0, 0.2211], ["Ga", 0.1667, 0.3333, 0.2211], ["Ga", 0.3333, 0.6667, 0.2211], ["Ga", 0.3333, 0.1667, 0.2211], ["Ga", 0.5, 0.5, 0.2211], ["Ga", 0.6667, 0.8333, 0.2211], ["Ga", 0.5, 0.0, 0.2211], ["Ga", 0.6667, 0.3333, 0.2211], ["Ga", 0.8333, 0.6667, 0.2211], ["Ga", 0.8333, 0.1667, 0.2211], ["N", 0.1667, 0.6667, 0.2348], ["N", 0.3333, 1.0, 0.2348], ["N", 0.1667, 0.1667, 0.2348], ["N", 0.3333, 0.5, 0.2348], ["N", 0.5, 0.8333, 0.2348], ["N", 0.5, 0.3333, 0.2348], ["N", 0.6667, 0.6667, 0.2348], ["N", 0.8333, 1.0, 0.2348], ["N", 0.6667, 0.1667, 0.2348], ["N", 0.8333, 0.5, 0.2348], ["N", 0.0, 0.8333, 0.2348], ["N", 1.0, 0.3333, 0.2348], ["H", 0.3333, 1.0, 0.2565], ["H", 0.1667, 0.1667, 0.2565], ["H", 0.3333, 0.5, 0.2565], ["H", 0.5, 0.8333, 0.2565], ["H", 0.6667, 0.6667, 0.2565], ["H", 0.6667, 0.1667, 0.2565], ["H", 0.8333, 0.5, 0.2565], ["H", 0.0, 0.8333, 0.2565], ["H", 1.0, 0.3333, 0.2565], ["O", 0.6118, 0.9218, 0.8466], ["Si", 0.8858, 0.1202, 0.7137], ["O", 0.5342, 0.899, 0.6813], ["O", 0.7729, 0.572, 0.8802], ["O", 0.425, 0.8856, 0.967], ["Si", 0.95, 0.6617, 0.9378], ["O", 0.5993, 0.4952, 0.9533], ["Si", 0.7744, 0.0597, 0.9288], ["O", 0.8585, 0.6903, 0.6353], ["O", 0.1037, 0.9702, 0.9193], ["Si", 0.3088, 0.7407, 0.7379], ["O", 0.7965, 0.1132, 0.9611], ["O", 0.2033, 0.5609, 0.9655], ["O", 0.6768, 0.7851, 0.7034], ["Si", 0.0431, 0.0472, 0.7587], ["Si", 0.6014, 0.3004, 0.7533], ["Si", 0.0361, 0.1355, 0.8499], ["O", 0.0212, 0.0153, 0.9663], ["O", 0.5324, 0.0906, 0.8718], ["Si", 0.4566, 0.8994, 0.9334], ["O", 0.1832, 0.2373, 0.9113], ["O", 0.1152, 0.9519, 0.757], ["O", 0.9883, 0.2829, 0.7226], ["Si", 0.2828, 0.5873, 0.9346], ["O", 0.7381, 0.4429, 0.7428], ["O", 0.263, 0.3836, 0.6375], ["Ga", 0.8717, 0.2791, 0.875], ["Si", 0.7547, 0.8525, 0.7829], ["Si", 0.6571, 0.3899, 0.9406], ["O", 0.25, 0.0414, 0.7043], ["Si", 0.9717, 0.5543, 0.6698], ["O", 0.3236, 0.3131, 0.9767], ["O", 0.8088, 0.4997, 0.6781], ["O", 0.7528, 0.8016, 0.8699], ["Ga", 0.5537, 0.9984, 0.7752], ["O", 0.3094, 0.1225, 0.7982], ["O", 0.7645, 0.2061, 0.8438], ["O", 0.5192, 0.0272, 0.6358], ["O", 0.5076, 0.1705, 0.6819], ["O", 0.5617, 0.5179, 0.6372], ["O", 0.376, 0.1635, 0.6345], ["O", 0.5741, 0.3428, 0.7849], ["O", 0.9409, 0.1889, 0.6309], ["O", 0.2219, 0.423, 0.6927], ["O", 0.3758, 0.7479, 0.6362], ["O", 0.7399, 0.7316, 0.7617], ["Si", 0.1936, 0.3565, 0.89], ["Si", 0.2437, 0.2308, 0.7983], ["Ga", 0.6993, 0.5012, 0.6509], ["O", 0.3407, 0.1433, 0.8913], ["O", 0.0348, 0.5065, 0.6956], ["O", 0.53, 0.0666, 0.8149], ["Si", 0.4307, 0.4078, 0.8433], ["O", 0.9502, 0.959, 0.6354], ["Ga", 0.8485, 0.8241, 0.7111], ["O", 0.6119, 0.9376, 0.9238], ["O", 0.9621, 0.0334, 0.728], ["O", 0.119, 0.1844, 0.8209], ["O", 0.054, 0.7274, 0.6714], ["O", 0.8754, 0.0395, 0.8443], ["O", 0.8833, 0.7639, 0.9406], ["O", 0.3553, 0.8649, 0.7678], ["Si", 0.1169, 0.4453, 0.7128], ["Si", 0.9297, 0.5963, 0.878], ["O", 0.1625, 0.8345, 0.8096], ["O", 0.8689, 0.9874, 0.921], ["Si", 0.5102, 0.1684, 0.6478], ["O", 0.9926, 0.5061, 0.6388], ["O", 0.649, 0.7586, 0.961], ["O", 0.5913, 0.3031, 0.9111], ["O", 0.0434, 0.688, 0.9668], ["Ga", 0.821, 0.6192, 0.7559], ["O", 0.6147, 0.1607, 0.7575], ["Si", 0.4827, 0.1453, 0.899], ["O", 0.5602, 0.5605, 0.8512], ["Si", 0.6041, 0.8775, 0.7095], ["O", 0.4823, 0.2952, 0.8455], ["O", 0.1949, 0.4793, 0.9085], ["O", 0.6522, 0.3096, 0.6354], ["Si", 0.5755, 0.6233, 0.9409], ["O", 0.6245, 0.2764, 0.9646], ["O", 0.9027, 0.6303, 0.7922], ["Ga", 0.4987, 0.2195, 0.8126], ["O", 0.9794, 0.8878, 0.6819], ["O", 0.2223, 0.7902, 0.7205], ["O", 0.1399, 0.8965, 0.6319], ["O", 0.7378, 0.8011, 0.8161], ["O", 0.049, 0.2731, 0.8689], ["Si", 0.6126, 0.0698, 0.8451], ["O", 0.361, 0.383, 0.8109], ["Si", 0.1847, 0.1004, 0.8984], ["Si", 0.9623, 0.094, 0.6538], ["O", 0.2138, 0.5652, 0.738], ["O", 0.3431, 0.7434, 0.9216], ["O", 0.314, 0.3925, 0.8668], ["O", 0.6571, 0.8867, 0.6338], ["O", 0.0993, 0.0599, 0.8686], ["O", 0.3706, 0.3074, 0.6848], ["O", 0.0185, 0.6819, 0.9062], ["O", 0.8596, 0.0724, 0.6807], ["Si", 0.5197, 0.8778, 0.6473], ["O", 0.8252, 0.4986, 0.9387], ["O", 0.4089, 0.5606, 0.9436], ["O", 0.7225, 0.0281, 0.7243], ["O", 0.9889, 0.6897, 0.8486], ["O", 0.9348, 0.7371, 0.7267], ["O", 0.4349, 0.0264, 0.9231], ["Si", 0.9975, 0.827, 0.6504], ["O", 0.6451, 0.9067, 0.78], ["O", 0.8124, 0.1883, 0.9077], ["O", 0.4674, 0.2524, 0.7318], ["O", 0.9163, 0.9858, 0.7814], ["O", 0.4708, 0.7923, 0.7309], ["O", 0.1644, 0.2062, 0.7678], ["Ga", 0.2445, 0.9445, 0.7786], ["Si", 0.9629, 0.9349, 0.9371], ["Si", 0.0109, 0.7149, 0.8156], ["O", 0.1121, 0.1711, 0.6692], ["Si", 0.6714, 0.637, 0.8768], ["O", 0.9441, 0.4628, 0.874], ["Si", 0.2483, 0.3261, 0.6697], ["Si", 0.7383, 0.8869, 0.8438], ["O", 0.6026, 0.6277, 0.9074], ["Si", 0.3909, 0.1876, 0.7012], ["Ga", 0.117, 0.8535, 0.7047]]}, "structure_after_r2scan": {"lattice_angstrom": [[9.567, 5.524, 0.0], [-9.567, 5.524, 0.0], [0.0, 0.0, 46.98]], "sites_fractional": [["Ga", 0.0039, 0.509, 0.5997], ["Ga", 0.1689, 0.8444, 0.5969], ["Ga", 0.001, 0.0024, 0.5957], ["Ga", 0.1775, 0.3457, 0.6013], ["Ga", 0.3413, 0.681, 0.599], ["Ga", 0.3375, 0.1714, 0.597], ["Ga", 0.5068, 0.5067, 0.5998], ["Ga", 0.6705, 0.8445, 0.5965], ["Ga", 0.5056, 0.0083, 0.5933], ["Ga", 0.6681, 0.3361, 0.5951], ["Ga", 0.837, 0.6777, 0.5951], ["Ga", 0.8508, 0.1759, 0.5965], ["N", 0.1703, 0.6756, 0.5854], ["N", 0.3377, 0.0056, 0.5824], ["N", 0.17, 0.1738, 0.5855], ["N", 0.3426, 0.513, 0.5853], ["N", 0.5039, 0.8418, 0.5819], ["N", 0.5029, 0.3397, 0.5829], ["N", 0.6695, 0.6763, 0.5838], ["N", 0.8378, 0.0059, 0.5821], ["N", 0.6788, 0.1739, 0.5835], ["N", 0.8355, 0.5063, 0.5844], ["N", 0.0016, 0.839, 0.5813], ["N", 0.0134, 0.3496, 0.5842], ["Ga", 0.1674, 0.6676, 0.5432], ["Ga", 0.333, 0.0004, 0.5414], ["Ga", 0.1672, 0.1686, 0.5429], ["Ga", 0.3349, 0.502, 0.5434], ["Ga", 0.5, 0.8332, 0.5413], ["Ga", 0.4999, 0.3347, 0.542], ["Ga", 0.6661, 0.6675, 0.5423], ["Ga", 0.8334, 0.0002, 0.5414], ["Ga", 0.6692, 0.1678, 0.5416], ["Ga", 0.8345, 0.5011, 0.5423], ["Ga", 0.0001, 0.8341, 0.5409], ["Ga", 0.0034, 0.3367, 0.5428], ["N", 0.0, 0.5, 0.5283], ["N", 0.1667, 0.8333, 0.5283], ["N", 0.0, 0.0, 0.5283], ["N", 0.1667, 0.3333, 0.5283], ["N", 0.3333, 0.6667, 0.5283], ["N", 0.3333, 0.1667, 0.5283], ["N", 0.5, 0.5, 0.5283], ["N", 0.6667, 0.8333, 0.5283], ["N", 0.5, 0.0, 0.5283], ["N", 0.6667, 0.3333, 0.5283], ["N", 0.8333, 0.6667, 0.5283], ["N", 0.8333, 0.1667, 0.5283], ["Ga", 0.0, 0.5, 0.4867], ["Ga", 0.1667, 0.8333, 0.4867], ["Ga", 0.0, 0.0, 0.4867], ["Ga", 0.1667, 0.3333, 0.4867], ["Ga", 0.3333, 0.6667, 0.4867], ["Ga", 0.3333, 0.1667, 0.4867], ["Ga", 0.5, 0.5, 0.4867], ["Ga", 0.6667, 0.8333, 0.4867], ["Ga", 0.5, 0.0, 0.4867], ["Ga", 0.6667, 0.3333, 0.4867], ["Ga", 0.8333, 0.6667, 0.4867], ["Ga", 0.8333, 0.1667, 0.4867], ["N", 0.1667, 0.6667, 0.473], ["N", 0.3333, 1.0, 0.473], ["N", 0.1667, 0.1667, 0.473], ["N", 0.3333, 0.5, 0.473], ["N", 0.5, 0.8333, 0.473], ["N", 0.5, 0.3333, 0.473], ["N", 0.6667, 0.6667, 0.473], ["N", 0.8333, 1.0, 0.473], ["N", 0.6667, 0.1667, 0.473], ["N", 0.8333, 0.5, 0.473], ["N", 0.0, 0.8333, 0.473], ["N", 1.0, 0.3333, 0.473], ["Ga", 0.1667, 0.6667, 0.4314], ["Ga", 0.3333, 1.0, 0.4314], ["Ga", 0.1667, 0.1667, 0.4314], ["Ga", 0.3333, 0.5, 0.4314], ["Ga", 0.5, 0.8333, 0.4314], ["Ga", 0.5, 0.3333, 0.4314], ["Ga", 0.6667, 0.6667, 0.4314], ["Ga", 0.8333, 1.0, 0.4314], ["Ga", 0.6667, 0.1667, 0.4314], ["Ga", 0.8333, 0.5, 0.4314], ["Ga", 0.0, 0.8333, 0.4314], ["Ga", 1.0, 0.3333, 0.4314], ["N", 0.0, 0.5, 0.4177], ["N", 0.1667, 0.8333, 0.4177], ["N", 0.0, 0.0, 0.4177], ["N", 0.1667, 0.3333, 0.4177], ["N", 0.3333, 0.6667, 0.4177], ["N", 0.3333, 0.1667, 0.4177], ["N", 0.5, 0.5, 0.4177], ["N", 0.6667, 0.8333, 0.4177], ["N", 0.5, 0.0, 0.4177], ["N", 0.6667, 0.3333, 0.4177], ["N", 0.8333, 0.6667, 0.4177], ["N", 0.8333, 0.1667, 0.4177], ["Ga", 0.0, 0.5, 0.3761], ["Ga", 0.1667, 0.8333, 0.3761], ["Ga", 0.0, 0.0, 0.3761], ["Ga", 0.1667, 0.3333, 0.3761], ["Ga", 0.3333, 0.6667, 0.3761], ["Ga", 0.3333, 0.1667, 0.3761], ["Ga", 0.5, 0.5, 0.3761], ["Ga", 0.6667, 0.8333, 0.3761], ["Ga", 0.5, 0.0, 0.3761], ["Ga", 0.6667, 0.3333, 0.3761], ["Ga", 0.8333, 0.6667, 0.3761], ["Ga", 0.8333, 0.1667, 0.3761], ["N", 0.1667, 0.6667, 0.3625], ["N", 0.3333, 1.0, 0.3625], ["N", 0.1667, 0.1667, 0.3625], ["N", 0.3333, 0.5, 0.3625], ["N", 0.5, 0.8333, 0.3625], ["N", 0.5, 0.3333, 0.3625], ["N", 0.6667, 0.6667, 0.3625], ["N", 0.8333, 1.0, 0.3625], ["N", 0.6667, 0.1667, 0.3625], ["N", 0.8333, 0.5, 0.3625], ["N", 0.0, 0.8333, 0.3625], ["N", 1.0, 0.3333, 0.3625], ["H", 0.3333, 1.0, 0.3408], ["H", 0.1667, 0.1667, 0.3408], ["H", 0.3333, 0.5, 0.3408], ["H", 0.5, 0.8333, 0.3408], ["H", 0.6667, 0.6667, 0.3408], ["H", 0.6667, 0.1667, 0.3408], ["H", 0.8333, 0.5, 0.3408], ["H", 0.0, 0.8333, 0.3408], ["H", 1.0, 0.3333, 0.3408], ["Ga", 0.0145, 0.51, 0.9967], ["Ga", 0.1542, 0.8202, 0.9997], ["Ga", 0.9935, 0.9936, 0.0033], ["Ga", 0.1805, 0.3267, 0.999], ["Ga", 0.3246, 0.6589, 0.9993], ["Ga", 0.3251, 0.174, 0.0005], ["Ga", 0.4798, 0.4689, 0.9985], ["Ga", 0.6575, 0.8145, 0.9989], ["Ga", 0.4915, 0.9865, 0.0], ["Ga", 0.6608, 0.3172, 0.0019], ["Ga", 0.8285, 0.655, 0.0048], ["Ga", 0.828, 0.1541, 0.9982], ["N", 0.1676, 0.6675, 0.0151], ["N", 0.3228, 0.9972, 0.0106], ["N", 0.1551, 0.1562, 0.0169], ["N", 0.3333, 0.5006, 0.0142], ["N", 0.4963, 0.8208, 0.0138], ["N", 0.5014, 0.3234, 0.016], ["N", 0.6569, 0.6467, 0.0129], ["N", 0.822, 0.9856, 0.0135], ["N", 0.662, 0.1516, 0.0138], ["N", 0.835, 0.4889, 0.0119], ["N", 0.993, 0.8239, 0.0145], ["N", 0.003, 0.3304, 0.0086], ["Ga", 0.1674, 0.6668, 0.0558], ["Ga", 0.3318, 0.0006, 0.0541], ["Ga", 0.1661, 0.1666, 0.0567], ["Ga", 0.3338, 0.5008, 0.0552], ["Ga", 0.4996, 0.831, 0.055], ["Ga", 0.5001, 0.3332, 0.0562], ["Ga", 0.6638, 0.664, 0.055], ["Ga", 0.831, 0.9981, 0.0549], ["Ga", 0.6659, 0.1638, 0.0551], ["Ga", 0.834, 0.4973, 0.0551], ["Ga", 0.0004, 0.8334, 0.0561], ["Ga", 0.0011, 0.333, 0.0532], ["N", 0.0, 0.5, 0.0689], ["N", 0.1667, 0.8333, 0.0689], ["N", 0.0, 0.0, 0.0689], ["N", 0.1667, 0.3333, 0.0689], ["N", 0.3333, 0.6667, 0.0689], ["N", 0.3333, 0.1667, 0.0689], ["N", 0.5, 0.5, 0.0689], ["N", 0.6667, 0.8333, 0.0689], ["N", 0.5, 0.0, 0.0689], ["N", 0.6667, 0.3333, 0.0689], ["N", 0.8333, 0.6667, 0.0689], ["N", 0.8333, 0.1667, 0.0689], ["Ga", 0.0, 0.5, 0.1106], ["Ga", 0.1667, 0.8333, 0.1106], ["Ga", 0.0, 0.0, 0.1106], ["Ga", 0.1667, 0.3333, 0.1106], ["Ga", 0.3333, 0.6667, 0.1106], ["Ga", 0.3333, 0.1667, 0.1106], ["Ga", 0.5, 0.5, 0.1106], ["Ga", 0.6667, 0.8333, 0.1106], ["Ga", 0.5, 0.0, 0.1106], ["Ga", 0.6667, 0.3333, 0.1106], ["Ga", 0.8333, 0.6667, 0.1106], ["Ga", 0.8333, 0.1667, 0.1106], ["N", 0.1667, 0.6667, 0.1242], ["N", 0.3333, 1.0, 0.1242], ["N", 0.1667, 0.1667, 0.1242], ["N", 0.3333, 0.5, 0.1242], ["N", 0.5, 0.8333, 0.1242], ["N", 0.5, 0.3333, 0.1242], ["N", 0.6667, 0.6667, 0.1242], ["N", 0.8333, 1.0, 0.1242], ["N", 0.6667, 0.1667, 0.1242], ["N", 0.8333, 0.5, 0.1242], ["N", 0.0, 0.8333, 0.1242], ["N", 1.0, 0.3333, 0.1242], ["Ga", 0.1667, 0.6667, 0.1658], ["Ga", 0.3333, 1.0, 0.1658], ["Ga", 0.1667, 0.1667, 0.1658], ["Ga", 0.3333, 0.5, 0.1658], ["Ga", 0.5, 0.8333, 0.1658], ["Ga", 0.5, 0.3333, 0.1658], ["Ga", 0.6667, 0.6667, 0.1658], ["Ga", 0.8333, 1.0, 0.1658], ["Ga", 0.6667, 0.1667, 0.1658], ["Ga", 0.8333, 0.5, 0.1658], ["Ga", 0.0, 0.8333, 0.1658], ["Ga", 1.0, 0.3333, 0.1658], ["N", 0.0, 0.5, 0.1795], ["N", 0.1667, 0.8333, 0.1795], ["N", 0.0, 0.0, 0.1795], ["N", 0.1667, 0.3333, 0.1795], ["N", 0.3333, 0.6667, 0.1795], ["N", 0.3333, 0.1667, 0.1795], ["N", 0.5, 0.5, 0.1795], ["N", 0.6667, 0.8333, 0.1795], ["N", 0.5, 0.0, 0.1795], ["N", 0.6667, 0.3333, 0.1795], ["N", 0.8333, 0.6667, 0.1795], ["N", 0.8333, 0.1667, 0.1795], ["Ga", 0.0, 0.5, 0.2211], ["Ga", 0.1667, 0.8333, 0.2211], ["Ga", 0.0, 0.0, 0.2211], ["Ga", 0.1667, 0.3333, 0.2211], ["Ga", 0.3333, 0.6667, 0.2211], ["Ga", 0.3333, 0.1667, 0.2211], ["Ga", 0.5, 0.5, 0.2211], ["Ga", 0.6667, 0.8333, 0.2211], ["Ga", 0.5, 0.0, 0.2211], ["Ga", 0.6667, 0.3333, 0.2211], ["Ga", 0.8333, 0.6667, 0.2211], ["Ga", 0.8333, 0.1667, 0.2211], ["N", 0.1667, 0.6667, 0.2348], ["N", 0.3333, 1.0, 0.2348], ["N", 0.1667, 0.1667, 0.2348], ["N", 0.3333, 0.5, 0.2348], ["N", 0.5, 0.8333, 0.2348], ["N", 0.5, 0.3333, 0.2348], ["N", 0.6667, 0.6667, 0.2348], ["N", 0.8333, 1.0, 0.2348], ["N", 0.6667, 0.1667, 0.2348], ["N", 0.8333, 0.5, 0.2348], ["N", 0.0, 0.8333, 0.2348], ["N", 1.0, 0.3333, 0.2348], ["H", 0.3333, 1.0, 0.2565], ["H", 0.1667, 0.1667, 0.2565], ["H", 0.3333, 0.5, 0.2565], ["H", 0.5, 0.8333, 0.2565], ["H", 0.6667, 0.6667, 0.2565], ["H", 0.6667, 0.1667, 0.2565], ["H", 0.8333, 0.5, 0.2565], ["H", 0.0, 0.8333, 0.2565], ["H", 1.0, 0.3333, 0.2565], ["O", 0.6052, 0.9267, 0.8458], ["Si", 0.8879, 0.1314, 0.7133], ["O", 0.5346, 0.9063, 0.6811], ["O", 0.7724, 0.5832, 0.8795], ["O", 0.4215, 0.8892, 0.9668], ["Si", 0.9419, 0.6539, 0.938], ["O", 0.5953, 0.4962, 0.9528], ["Si", 0.7705, 0.0587, 0.9289], ["O", 0.8579, 0.6968, 0.6353], ["O", 0.092, 0.9646, 0.9168], ["Si", 0.3097, 0.7524, 0.7378], ["O", 0.7948, 0.1166, 0.9608], ["O", 0.2032, 0.563, 0.9655], ["O", 0.6782, 0.7968, 0.7041], ["Si", 0.0428, 0.0575, 0.7586], ["Si", 0.5992, 0.3108, 0.7531], ["Si", 0.0313, 0.1431, 0.8489], ["O", 0.0261, 0.011, 0.9658], ["O", 0.5237, 0.0914, 0.8713], ["Si", 0.4512, 0.9007, 0.9332], ["O", 0.1731, 0.2341, 0.9104], ["O", 0.1144, 0.962, 0.7569], ["O", 0.9921, 0.2939, 0.7222], ["Si", 0.2804, 0.5888, 0.9346], ["O", 0.7372, 0.4536, 0.7432], ["O", 0.2619, 0.3891, 0.6371], ["Ga", 0.8647, 0.2786, 0.8745], ["Si", 0.7537, 0.8632, 0.7827], ["Si", 0.6476, 0.3868, 0.9403], ["O", 0.2491, 0.0504, 0.7045], ["Si", 0.9734, 0.5621, 0.6695], ["O", 0.3228, 0.3144, 0.9763], ["O", 0.8104, 0.5047, 0.678], ["O", 0.7487, 0.8107, 0.8697], ["Ga", 0.5503, 0.0063, 0.7746], ["O", 0.3063, 0.1324, 0.7983], ["O", 0.7562, 0.2112, 0.8433], ["O", 0.5201, 0.0314, 0.6356], ["O", 0.5063, 0.1749, 0.6818], ["O", 0.562, 0.5192, 0.6368], ["O", 0.3765, 0.1665, 0.6343], ["O", 0.5691, 0.3521, 0.7846], ["O", 0.9393, 0.1931, 0.6309], ["O", 0.2262, 0.4333, 0.6924], ["O", 0.3768, 0.7521, 0.6359], ["O", 0.7385, 0.7421, 0.7616], ["Si", 0.1884, 0.3581, 0.8899], ["Si", 0.2414, 0.2409, 0.7981], ["Ga", 0.7013, 0.506, 0.6507], ["O", 0.3309, 0.1409, 0.8901], ["O", 0.0399, 0.5164, 0.6949], ["O", 0.524, 0.0732, 0.8143], ["Si", 0.4284, 0.4153, 0.8435], ["O", 0.954, 0.9663, 0.6355], ["Ga", 0.8501, 0.8352, 0.7111], ["O", 0.6069, 0.9404, 0.9237], ["O", 0.9621, 0.0434, 0.7279], ["O", 0.1133, 0.1942, 0.82], ["O", 0.0531, 0.7348, 0.6715], ["O", 0.8696, 0.0488, 0.8438], ["O", 0.8792, 0.7595, 0.9412], ["O", 0.3514, 0.8733, 0.7677], ["Si", 0.1216, 0.4561, 0.7124], ["Si", 0.9259, 0.5989, 0.8781], ["O", 0.1604, 0.8463, 0.8102], ["O", 0.8607, 0.981, 0.9221], ["Si", 0.5108, 0.1724, 0.6477], ["O", 0.9944, 0.5143, 0.6385], ["O", 0.645, 0.7601, 0.961], ["O", 0.5805, 0.3004, 0.9109], ["O", 0.0307, 0.6742, 0.9674], ["Ga", 0.8196, 0.6301, 0.7562], ["O", 0.6112, 0.1702, 0.7577], ["Si", 0.4722, 0.1435, 0.8984], ["O", 0.5563, 0.5693, 0.8513], ["Si", 0.6061, 0.8901, 0.7095], ["O", 0.482, 0.3044, 0.8454], ["O", 0.19, 0.4796, 0.9088], ["O", 0.6528, 0.3131, 0.6354], ["Si", 0.5729, 0.6256, 0.9407], ["O", 0.6146, 0.2749, 0.9646], ["O", 0.9027, 0.642, 0.7925], ["Ga", 0.4962, 0.2286, 0.8124], ["O", 0.9793, 0.8958, 0.6819], ["O", 0.2229, 0.7994, 0.7198], ["O", 0.1393, 0.8992, 0.6316], ["O", 0.7356, 0.8104, 0.8157], ["O", 0.0461, 0.2799, 0.8682], ["Si", 0.605, 0.074, 0.8444], ["O", 0.3577, 0.392, 0.8113], ["Si", 0.1747, 0.0983, 0.897], ["Si", 0.9639, 0.1009, 0.6537], ["O", 0.218, 0.5767, 0.7375], ["O", 0.3398, 0.7442, 0.9214], ["O", 0.3115, 0.3965, 0.8673], ["O", 0.6574, 0.8899, 0.6337], ["O", 0.0929, 0.0636, 0.8668], ["O", 0.3723, 0.315, 0.6842], ["O", 0.0141, 0.6788, 0.9068], ["O", 0.8613, 0.0797, 0.6806], ["Si", 0.5203, 0.8823, 0.6472], ["O", 0.8155, 0.4921, 0.9374], ["O", 0.4063, 0.5614, 0.943], ["O", 0.7239, 0.0424, 0.7239], ["O", 0.9928, 0.692, 0.849], ["O", 0.9342, 0.7464, 0.7269], ["O", 0.4241, 0.0232, 0.9221], ["Si", 0.9976, 0.8337, 0.6503], ["O", 0.6463, 0.9199, 0.7797], ["O", 0.8118, 0.184, 0.9068], ["O", 0.4677, 0.2632, 0.7312], ["O", 0.9154, 0.9959, 0.7812], ["O", 0.4734, 0.8092, 0.7313], ["O", 0.1638, 0.2173, 0.7674], ["Ga", 0.2418, 0.9539, 0.7789], ["Si", 0.9588, 0.9304, 0.937], ["Si", 0.011, 0.7228, 0.8161], ["O", 0.1131, 0.1798, 0.6694], ["Si", 0.6692, 0.6461, 0.8765], ["O", 0.9318, 0.4609, 0.8743], ["Si", 0.2499, 0.3345, 0.6693], ["Si", 0.7338, 0.895, 0.8434], ["O", 0.6012, 0.6343, 0.9072], ["Si", 0.3911, 0.1953, 0.7008], ["Ga", 0.1161, 0.8625, 0.7047]]}, "definitions": "The barrier for holes is the channel's valence edge less the insulator's, and that for electrons is the insulator's conduction edge less the channel's. By our own rule, the glass's valence edge passes over one filled level for every 20 anions, which in oxides usually puts it 0.2 to 0.7 eV under the highest, and with nitrogen can put it further. Its conduction edge passes over up to as many empty levels that are spread over fewer than ten atoms.", "run_times": ["r²SCAN and HSE06 on the channel's crystal (4 atoms): 11 s on 16 vCPUs (Intel Xeon).", "melt, quench and vibrations of the glass with PET-MAD, 6 runs (116 atoms): 928 to 2,333 s each on 4 vCPUs (AMD EPYC, Intel Xeon).", "r²SCAN relaxation of the glass in the DFT code, 6 runs (116 atoms): 116 to 770 s each on 16 vCPUs (AMD EPYC, Intel Xeon).", "levels of the glass in the DFT code, once with HSE06 and twice with dielectric-dependent PBE0, 6 runs (116 atoms): 387 to 1,150 s each on 16 vCPUs (AMD EPYC, Intel Xeon).", "melt and quench of the insulator on the channel with PET-MAD, 10 runs (293 atoms): 918 to 1,964 s each on 16 vCPUs (AMD EPYC, Intel Xeon).", "r²SCAN relaxation of the stack in the DFT code, 10 runs (383 atoms): 296 to 545 s each on 16 vCPUs (AMD EPYC, Intel Xeon)."]}